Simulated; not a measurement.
{"formula": "La3YFe4O12", "space_group": "Pm", "property": "piezoelectric response", "method": {"name": "r²SCAN+U (U = 2.5 eV on Fe), from the Berry phases and stresses of strained cells, the Born charges and the vibrations at Γ, at 0 K, with those charges from Berry phases, and with the electronic permittivity in HSE06, in its magnetic order", "program": "dft", "known_error": "In our tests of r²SCAN on three crystals like wurtzite, d₃₃ was 2 to 20% from the measured one, and a soft crystal's coefficients, or those whose electrons' and atoms' parts largely cancel, can be much further off; none of those tests was on a magnet."}, "notes": ["Perturbation theory here doesn't take r²SCAN with spin, so the electronic permittivity, on which k² and g rest in part, is HSE06's. In our tests HSE06's electronic permittivity was 5% below the measured one in MnO, and 7 to 25% below PBEsol+U's in four oxides.", "The coefficients are the independent ones of one domain, in Voigt's notation, with x along a and y in the plane of a and b. e is for a held strain, and d for a free crystal. Both change sign in the inverted crystal.", "The remaining notes are on the crystal's structure and ground state.", "In our tests on oxides, the gap in r²SCAN with a U missed measured ones by 0.5 eV on average, and was about as often too wide as too narrow.", "r²SCAN+U can choose the wrong magnetic order, or give one to a crystal that really has none."], "values": {"largest_longitudinal_e_C_per_m2": 0.43, "largest_longitudinal_d_pC_per_N": 2.3, "largest_shear_d_pC_per_N": 4.2, "size_of_hydrostatic_d_pC_per_N": 0.5, "largest_longitudinal_g_mV_m_per_N": 8.7, "largest_thickness_coupling_k2_percent": 0.2, "largest_shear_thickness_coupling_k2_percent": 0.5, "largest_clamped_film_e31f_C_per_m2": 0.4, "largest_harvesting_figure_GPa": 0.6, "e_C_per_m2": {"e11": -0.43, "e12": -0.02, "e13": 0.2, "e15": 0.01, "e24": -0.19, "e26": -0.2, "e31": 0.1, "e32": -0.09, "e33": -0.18, "e35": -0.04}, "d_pC_per_N": {"d11": -2.3, "d12": 0.2, "d13": 1.8, "d15": 0.2, "d24": -1.9, "d26": -2.3, "d31": 0.9, "d32": -0.3, "d33": -1.0, "d35": -0.5}, "elastic_constants_GPa": {"C11": 305, "C12": 134, "C13": 131, "C22": 282, "C23": 124, "C33": 259, "C44": 103, "C55": 78.0, "C66": 91.3, "C15": 5.4, "C25": -1.0, "C35": 1.1, "C46": -3.0}}, "structure": {"cell": {"a": 5.491, "b": 7.82, "c": 5.6, "beta": 90.28}, "sites": [["La", "1a", 0, 0, 0], ["La", "1a", 0.482, 0, 0.4927], ["La", "1b", 0.5008, 0.5, 0.5758], ["Y", "1b", 0.9776, 0.5, 0.0934], ["Fe", "2c", 0.4905, 0.2543, 0.0345], ["Fe", "2c", 0.9941, 0.2531, 0.539], ["O", "1a", 0.5683, 0, 0.0482], ["O", "1a", 0.9138, 0, 0.5571], ["O", "1b", 0.0713, 0.5, 0.497], ["O", "1b", 0.3842, 0.5, 0.0163], ["O", "2c", 0.2043, 0.2092, 0.2464], ["O", "2c", 0.2879, 0.21, 0.741], ["O", "2c", 0.7092, 0.2965, 0.3187], ["O", "2c", 0.7917, 0.305, 0.8344]], "relaxed_in": "r²SCAN+U (U = 2.5 eV on Fe)", "starting_structure": "a guess, made by putting other elements into another crystal's structure, and relaxing or resizing it with learned potentials"}, "ground_state": {"method": "r²SCAN+U", "program": "dft", "energy_above_hull_meV_per_atom": 12, "magnetic_order": "antiferromagnetic"}, "notes_on_the_results": {"notes": ["The longitudinal e is largest in size along (x, y, z) = (−1.00, 0.00, 0.07), at +0.43 C/m². Of that, +0.05 comes from the electrons with the atoms held, and +0.38 from the atoms' shifts, to which the vibration at 169 cm⁻¹ (37% La, 36% O and 22% Fe, by kinetic energy) gives +0.30.", "A plate's most nearly longitudinal thickness vibration has a coupling k² of up to 0.2%, with the plate's normal along (x, y, z) = (−1.00, 0.00, 0.08). Along it, the static permittivity with the cell held is 30.0, and the stiffness against stretching is 303 GPa. A shear thickness vibration's k² is up to 0.5%, with the normal along (x, y, z) = (−0.71, 0.00, 0.70). Its motion is along (x, y, z) = (0.67, 0.00, 0.74), with an e of 0.31 C/m² in size and a stiffness at zero field of 74.9 GPa. The static permittivity along that normal is 30.7.", "In a film that its substrate holds in the plane, the transverse coefficient e₃₁,f, which is the charge on its faces for a stretch in the plane, is up to 0.40 C/m² in size, with the film's normal along (x, y, z) = (−0.99, 0.00, 0.14). With that normal, e₃₁,f is −0.40 C/m² for a stretch along (x, y, z) = (0.14, 0.00, 0.99), against −0.18 for one across that. Of the −0.40, −0.04 comes from the electrons with the atoms held, and −0.36 from the atoms' shifts, to which the vibration at 98 cm⁻¹ (89% La, by kinetic energy) gives −0.48. The harvesting figure e₃₁,f²/ε is up to 0.60 GPa, with the normal along (x, y, z) = (−0.99, 0.00, 0.13), where the film's relative permittivity is 30.2.", "In size, the largest longitudinal d is 2.3 pC/N, along (x, y, z) = (−0.99, 0.00, 0.11). The largest voltage coefficient g of a plate with electrodes on its faces, which is d over the free crystal's permittivity, both along its normal, is 8.7 mV m/N, along (x, y, z) = (−1.00, 0.00, 0.09). The largest shear coefficient of any cut is 4.2 pC/N in size, with the field along (x, y, z) = (−0.73, 0.00, 0.69), and the shear in a plane that contains the field. The hydrostatic coefficient, which is the polarisation that an equal pressure on all sides gives, is 0.5 pC/N in size.", "For comparison, the crystal was relaxed again and calculated wholly in PBEsol, with a U of 3.5 eV on Fe. Its volume there is 1.4% smaller. Its gap on the k-mesh is then 2.04 eV. That gives a largest longitudinal e of 0.44 C/m² and d of 2.7 pC/N. That relaxation, and any run in PBEsol with phonons or Berry phases, count in this record's times, but not in its values."]}, "run_times": {"this_property": ["r²SCAN+U finite-difference Γ-point phonons with their ground state (20 atoms, 72 k-points, spin-polarised): 24 min on 16 vCPUs (AMD EPYC).", "r²SCAN+U single point with Berry-phase polarisation, 78 runs (20 atoms, spin-polarised): from 21 s to 51 s (both of those: 120 k-points) on 16 vCPUs (AMD EPYC), summing to 44 min.", "HSE06 single point (20 atoms, 24 k-points, spin-polarised): 63 s on 16 vCPUs (AMD EPYC).", "HSE06 DFPT permittivity and Born charges with their ground state (20 atoms, 24 k-points, further k-points of its own for the field's response, spin-polarised): 13 min on 32 vCPUs (AMD EPYC).", "PBEsol+U single point (20 atoms, 36 k-points, spin-polarised): 25 s on 4 vCPUs (AMD EPYC).", "PBEsol+U single point (20 atoms, 168 k-points, spin-polarised): 34 s on 16 vCPUs (AMD EPYC).", "PBEsol+U relaxation (20 atoms, 36 k-points, spin-polarised, 5 steps): 17 s on 16 vCPUs (AMD EPYC).", "PBEsol+U single point with band energies, 2 runs (20 atoms, 168 k-points, spin-polarised): 30 s (bands at 75 k-points) and 45 s (bands at 143 k-points) on 16 vCPUs (AMD EPYC).", "PBEsol+U DFPT Γ-point phonons, permittivity and Born charges with their ground state (20 atoms, 72 k-points, further k-points of its own for the field's response, spin-polarised): 5.2 min on 16 vCPUs (AMD EPYC).", "PBEsol+U single point with Berry-phase polarisation, 9 runs (20 atoms, 180 k-points, spin-polarised): 34 to 47 s each on 16 vCPUs (AMD EPYC), summing to 5.8 min.", "Together these used 29 vCPU-hours."]}}